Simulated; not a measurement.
{"formula": "Ba2ScO4", "space_group": "I4/mmm", "property": "surface energy and work function", "of": {"face": "(1 0 1)", "termination": "half a plane of O, with Ba at 0.57 Å beneath it as cut"}, "method": {"name": "r²SCAN on a slab", "program": "dft", "known_error": "In our r²SCAN tests on four faces of Fe and Ni, work functions were 0.25 to 1.0 eV too low, and Fe's mean surface energy matched measurement; other magnets' are untested."}, "notes": ["The slab was started in the crystal's magnetic order, and no other was tried at the face.", "The surface stress is rough: in our test on one face of a metal, it went from 0.8 to 1.9 N/m with the mesh and the thickness.", "The cut leaves half of one plane on each side, and a face that ends in a whole plane can have very different values.", "The cut breaks 27.4 Ba–O (2.82 to 2.96 Å) and 3.4 Sc–O (2.09 Å) bonds per nm², for the two new faces together.", "The slab is bare and stoichiometric. A learned potential (PET-OMat) chose its cut and starting positions, from which r²SCAN relaxed it. A reconstruction may have been missed, and no other thickness was tried.", "The remaining notes are on the crystal's structure and ground state.", "r²SCAN can give a metal moments that are too large, or that the real one lacks, and can choose the wrong order."], "caution": "The crystal's structure or ground state is in some doubt; see the notes after the results.", "structure": {"cell": {"a": 4.175, "c": 13.335}, "sites": [["Ba", "4e", 0, 0, 0.3579], ["Sc", "2a", 0, 0, 0], ["O", "4c", 0, 0.5, 0], ["O", "4e", 0, 0, 0.1591]], "relaxed_in": "r²SCAN", "starting_structure": "a calculated one from the Open Quantum Materials Database", "slab": {"atoms": 42, "thickness_A": 12.0, "surface_cell": {"a": 7.29, "b": 8.35, "gamma": 73.4}}}, "values": {"surface_energy_J_per_m2": 0.84, "work_function_eV": 3.56, "tensile_surface_stress_averaged_over_directions_N_per_m": -0.1, "outer_atoms_move_out_from_slab_middle_A": {"O": -0.15}}, "ground_state": {"method": "r²SCAN", "program": "dft", "energy_above_hull_meV_per_atom": 57, "magnetic_order": "ferromagnetic"}, "notes_on_the_results": {"notes": ["The slab has a gap of 0.17 eV, at whose middle the Fermi level is taken.", "Another cut of this face gives 0.85 J/m², as the mean of its two sides.", "The remaining notes are on the crystal's structure and ground state.", "The crystal's carriers and moments are those of holes in its anions' p bands. A functional without exact exchange spreads such holes too far, and so can a hybrid on the same symmetric structure. A real crystal would probably trap them, on single anions or in bonds between two, and not be a magnetic metal."]}, "run_times": {"this_property": ["The learned potential PET-OMat, first guess at the structure, which DFT may not use (7 atoms): 7 s on 4 vCPUs (AMD EPYC).", "The learned potential PET-OMat, screening and relaxations of candidate slabs, 3 runs (at most 96 atoms): from 43 s (1 face) to 3.4 min (13 faces) on 16 vCPUs (AMD EPYC), summing to 5.0 min.", "r²SCAN relaxation in a fixed cell, 5 runs (spin-polarised, cell with vacuum): from 17 s (14 atoms, 81 k-points, 4 steps) to 4.9 min (56 atoms, 18 k-points, 12 steps) on 16 vCPUs (AMD EPYC), summing to 14 min.", "r²SCAN single point, 9 runs (spin-polarised): from 17 s (7 atoms, 1,690 k-points) to 3.6 min (56 atoms, 39 k-points, cell with vacuum) on 16 vCPUs (AMD EPYC), summing to 15 min.", "r²SCAN single point with band energies (42 atoms, 56 k-points, bands at 20 k-points, spin-polarised, cell with vacuum): 2.9 min on 16 vCPUs (AMD EPYC).", "Together these used 9.8 vCPU-hours.", "These runs were for 5 cuts of its faces together."]}}